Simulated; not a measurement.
{"material": "amorphous BaO on GaP", "family": "amorphous insulators on silicon, germanium and other cubic channels", "design": {"channel": "GaP", "host": "Ba", "guest": null, "share": 0.5, "nitrogen": 0}, "what": "one periodic stack of amorphous BaO and GaP(001), with two interfaces", "formula": "Ba51Ga48O63P40", "method": "A stack is periodic, with two abrupt interfaces on GaP(001), and has no native oxide, interlayer, hydrogen or fixed charge. Both of the channel's faces end in Ga. The insulator has just enough extra anions to take the electrons of the faces' cut bonds. The insulator was melted and quenched between the faces by the learned potential PET-MAD, with every mass set to 25 u, under restraints that keep the channel whole, its back bonds free of anions, the anions apart and the film unpolarised. Then r²SCAN relaxed it for up to about eight steps at one k-point, with the channel's inner planes held, and lined up the two sides by the potentials at their atoms. The insulator's edges are medians over 6 cells of the glass alone, which PET-MAD quenched and r²SCAN relaxed. They are from PBE0 with 1/ε∞ of exact exchange, in one snapshot of PET-MAD's zero-point and 300 K vibrations. The channel's edges are HSE06's at r²SCAN's lattice, with the valence edge raised as spin–orbit coupling raises r²SCAN's. The code is our DFT code, but for the channel's lattice and spin–orbit shift and the glass's ε∞, which are VASP's.", "check_against_measurements": {"summary": "This method failed its check, against internal photoemission from one group on 12 channels and photoemission from seven groups on silicon. Between channels, a change in the insulator's conduction edge over the channel's valence edge was 0.68 eV off (root mean square), where 0.5 was allowed and predicting no change gives 0.70. A change of insulator was 0.69 eV off for electrons, against 0.64, and 0.87 for holes, against 0.92. Without silica, both were about twice as far off as predicting no change. Against internal photoemission, the conduction edges of insulators other than silica lay 0.5 eV too low on silicon, on average, and 0.5 eV too high on germanium. Barriers for holes were 0.7 eV too high on average, and Al₂O₃'s and HfO₂'s on silicon 0.9 to 2.3 eV too high. Nine of the alloy channels weren't compared, SiGe among them. The channel's gap, which the barrier for electrons subtracts, is unchecked, as are the density, the permittivity and the bonds.", "properties": {}}, "caveats": ["The potential feels no long-range field, and it sets where the ions near the interface end up, and so the interface's dipole. Melting eight pairs again in r²SCAN moved their mean barriers by up to 0.7 eV, and the standard errors leave that out.", "A stack has a gap if r²SCAN gives it over 0.3 eV at its one k-point. The others are averaged in, and the mean is unsound if they are the majority.", "By our own rule, a cell is partly crystallised if its cations' strongest Bragg peak is over half a perfect crystal's. Glassy ones have 0.15 to 0.4 of it, and some lie between.", "The hybrid's gaps of these glasses can miss those of real films by about 2 eV either way. Silica's is 9.9 eV against a measured 8.9 (Afanas'ev and Stesmans, 2000)."], "this_stack": {"electron_barrier_ev": 0.253, "hole_barrier_ev": 1.206, "r2scan_gap_at_one_k_point_ev": 1.737}, "mean_of_all_stacks": {"electron_barrier_ev": 0.164, "hole_barrier_ev": 1.295, "percent_with_a_gap": 100.0}, "partly_crystallised": false, "strongest_bragg_peak_of_the_cations": 0.39, "mean_atom_of_the_channel_faces": {"bonds_to_insulator_anions": 1.938, "bonds_to_insulator_cations": 0.0, "bonds_along_the_face": 0.0, "share_with_under_four_bonds": 0.062}, "largest_force_left_ev_angstrom": 0.172, "quench_ps": 13.8, "structure_from_learned_potential": {"lattice_angstrom": [[10.9, 0.0, 0.0], [0.0, 10.9, 0.0], [0.0, 0.0, 39.241]], "sites_fractional": [["Ga", 0.9929, 0.9929, 0.3466], ["Ga", 0.2739, 0.2668, 0.3516], ["Ga", 0.0074, 0.5044, 0.3423], ["Ga", 0.2275, 0.7181, 0.3498], ["Ga", 0.4998, 0.003, 0.3438], ["Ga", 0.78, 0.2888, 0.351], ["Ga", 0.4871, 0.4932, 0.3492], ["Ga", 0.7719, 0.7546, 0.3465], ["P", 0.1339, 0.368, 0.3133], ["P", 0.3743, 0.1297, 0.3131], ["P", 0.1305, 0.8731, 0.3146], ["P", 0.3713, 0.6224, 0.3134], ["P", 0.63, 0.3816, 0.3152], ["P", 0.8759, 0.1354, 0.3151], ["P", 0.6244, 0.8689, 0.3139], ["P", 0.8775, 0.626, 0.3095], ["Ga", 0.0023, 0.2509, 0.2782], ["Ga", 0.2502, 0.9989, 0.2782], ["Ga", 0.0041, 0.7549, 0.2774], ["Ga", 0.2507, 0.4985, 0.2778], ["Ga", 0.5057, 0.2541, 0.2785], ["Ga", 0.7514, 0.0035, 0.2791], ["Ga", 0.4959, 0.7476, 0.2782], ["Ga", 0.749, 0.5004, 0.2773], ["P", 0.125, 0.125, 0.243], ["P", 0.375, 0.375, 0.243], ["P", 0.125, 0.625, 0.243], ["P", 0.375, 0.875, 0.243], ["P", 0.625, 0.125, 0.243], ["P", 0.875, 0.375, 0.243], ["P", 0.625, 0.625, 0.243], ["P", 0.875, 0.875, 0.243], ["Ga", 0.0, 0.0, 0.2083], ["Ga", 0.25, 0.25, 0.2083], ["Ga", 0.0, 0.5, 0.2083], ["Ga", 0.25, 0.75, 0.2083], ["Ga", 0.5, 0.0, 0.2083], ["Ga", 0.75, 0.25, 0.2083], ["Ga", 0.5, 0.5, 0.2083], ["Ga", 0.75, 0.75, 0.2083], ["P", 0.125, 0.375, 0.1736], ["P", 0.375, 0.125, 0.1736], ["P", 0.125, 0.875, 0.1736], ["P", 0.375, 0.625, 0.1736], ["P", 0.625, 0.375, 0.1736], ["P", 0.875, 0.125, 0.1736], ["P", 0.625, 0.875, 0.1736], ["P", 0.875, 0.625, 0.1736], ["Ga", 0.0, 0.25, 0.1389], ["Ga", 0.25, 0.0, 0.1389], ["Ga", 0.0, 0.75, 0.1389], ["Ga", 0.25, 0.5, 0.1389], ["Ga", 0.5, 0.25, 0.1389], ["Ga", 0.75, 0.0, 0.1389], ["Ga", 0.5, 0.75, 0.1389], ["Ga", 0.75, 0.5, 0.1389], ["P", 0.125, 0.125, 0.1042], ["P", 0.375, 0.375, 0.1042], ["P", 0.125, 0.625, 0.1042], ["P", 0.375, 0.875, 0.1042], ["P", 0.625, 0.125, 0.1042], ["P", 0.875, 0.375, 0.1042], ["P", 0.625, 0.625, 0.1042], ["P", 0.875, 0.875, 0.1042], ["Ga", 0.0014, 0.0018, 0.0711], ["Ga", 0.2524, 0.2532, 0.0674], ["Ga", 0.9996, 0.4991, 0.0685], ["Ga", 0.2509, 0.7508, 0.0694], ["Ga", 0.5026, 0.9966, 0.0687], ["Ga", 0.7483, 0.252, 0.0695], ["Ga", 0.4964, 0.4971, 0.0678], ["Ga", 0.7474, 0.7496, 0.0698], ["P", 0.1228, 0.3773, 0.0303], ["P", 0.3846, 0.1255, 0.0323], ["P", 0.1251, 0.8834, 0.0364], ["P", 0.3669, 0.6225, 0.0333], ["P", 0.6255, 0.3724, 0.0325], ["P", 0.8773, 0.1228, 0.0372], ["P", 0.6232, 0.8641, 0.033], ["P", 0.8705, 0.6275, 0.0351], ["Ga", 0.9748, 0.2534, 0.9989], ["Ga", 0.2664, 0.9818, 0.0008], ["Ga", 0.9899, 0.7656, 0.0046], ["Ga", 0.2058, 0.55, 0.9964], ["Ga", 0.5467, 0.213, 0.9969], ["Ga", 0.7655, 0.9877, 0.0042], ["Ga", 0.482, 0.7497, 0.9972], ["Ga", 0.7635, 0.4923, 0.9994], ["O", 0.2052, 0.915, 0.8811], ["Ba", 0.5344, 0.0543, 0.7627], ["Ba", 0.9872, 0.7698, 0.4094], ["Ba", 0.9669, 0.6501, 0.7515], ["Ba", 0.9752, 0.3123, 0.6713], ["Ba", 0.1902, 0.0667, 0.8357], ["O", 0.1148, 0.9548, 0.6277], ["O", 0.1066, 0.6076, 0.3687], ["O", 0.5243, 0.6853, 0.8095], ["O", 0.2107, 0.5479, 0.7669], ["Ba", 0.7607, 0.1131, 0.5024], ["O", 0.7986, 0.5821, 0.4701], ["O", 0.4825, 0.8667, 0.7245], ["O", 0.8474, 0.6846, 0.8048], ["O", 0.2372, 0.0388, 0.9576], ["O", 0.7051, 0.1289, 0.6264], ["Ba", 0.429, 0.8391, 0.8521], ["O", 0.591, 0.3698, 0.8019], ["Ba", 0.9131, 0.434, 0.5057], ["O", 0.0054, 0.1957, 0.9554], ["Ba", 0.0352, 0.9764, 0.9303], ["O", 0.108, 0.9033, 0.7986], ["O", 0.9004, 0.4051, 0.3675], ["Ba", 0.0776, 0.7407, 0.8483], ["Ba", 0.1956, 0.8162, 0.5759], ["Ba", 0.912, 0.0319, 0.5987], ["O", 0.9717, 0.2442, 0.4728], ["Ba", 0.1128, 0.0697, 0.5007], ["Ba", 0.2435, 0.9749, 0.4183], ["O", 0.9763, 0.2409, 0.741], ["O", 0.7335, 0.0547, 0.7994], ["Ba", 0.2346, 0.1488, 0.6054], ["O", 0.6299, 0.4434, 0.6284], ["O", 0.7691, 0.542, 0.7247], ["Ba", 0.7356, 0.4914, 0.4128], ["O", 0.8791, 0.8778, 0.9806], ["Ba", 0.5769, 0.9659, 0.5956], ["O", 0.0597, 0.6067, 0.5404], ["Ba", 0.5049, 0.4829, 0.9307], ["O", 0.428, 0.4058, 0.4709], ["Ba", 0.2674, 0.7218, 0.9292], ["O", 0.3524, 0.0872, 0.4694], ["O", 0.0997, 0.6733, 0.9785], ["Ba", 0.4447, 0.9097, 0.5056], ["Ba", 0.3211, 0.8821, 0.6679], ["O", 0.3001, 0.6392, 0.8662], ["Ba", 0.2157, 0.5679, 0.6823], ["O", 0.6994, 0.3669, 0.5265], ["Ba", 0.278, 0.7887, 0.762], ["Ba", 0.7486, 0.751, 0.9343], ["O", 0.9203, 0.9901, 0.5365], ["Ba", 0.7504, 0.3136, 0.588], ["O", 0.873, 0.8819, 0.358], ["O", 0.3132, 0.4137, 0.5645], ["O", 0.7124, 0.9315, 0.4619], ["O", 0.396, 0.7168, 0.5482], ["Ba", 0.0168, 0.2496, 0.4113], ["Ba", 0.453, 0.2319, 0.4244], ["O", 0.713, 0.5253, 0.9561], ["O", 0.8708, 0.374, 0.9864], ["Ba", 0.7674, 0.8738, 0.8416], ["Ba", 0.7463, 0.3283, 0.7508], ["O", 0.9942, 0.2709, 0.605], ["Ba", 0.5844, 0.5511, 0.498], ["O", 0.1559, 0.7784, 0.7106], ["O", 0.6061, 0.9035, 0.8897], ["O", 0.5157, 0.7153, 0.9521], ["Ba", 0.5489, 0.788, 0.4172], ["Ba", 0.6946, 0.532, 0.8353], ["O", 0.2635, 0.0257, 0.5523], ["Ba", 0.7723, 0.2904, 0.934], ["O", 0.1914, 0.3368, 0.6869], ["Ba", 0.5353, 0.2496, 0.6602], ["O", 0.5794, 0.0719, 0.5408], ["O", 0.7578, 0.7084, 0.3909], ["O", 0.5288, 0.5635, 0.39], ["O", 0.0714, 0.8691, 0.4638], ["Ba", 0.2392, 0.2692, 0.9587], ["Ba", 0.1842, 0.3125, 0.7475], ["Ba", 0.1031, 0.4829, 0.5933], ["O", 0.0207, 0.025, 0.3921], ["O", 0.5109, 0.0108, 0.3888], ["Ba", 0.8968, 0.7931, 0.4995], ["O", 0.7285, 0.2459, 0.3938], ["Ba", 0.597, 0.1955, 0.8418], ["O", 0.3826, 0.3798, 0.3688], ["Ba", 0.9854, 0.811, 0.6664], ["Ba", 0.927, 0.0139, 0.7621], ["O", 0.2366, 0.2022, 0.3931], ["Ba", 0.7576, 0.5971, 0.6606], ["Ba", 0.6774, 0.9637, 0.6831], ["O", 0.9151, 0.8197, 0.8893], ["O", 0.4274, 0.7001, 0.4647], ["O", 0.6643, 0.0949, 0.9782], ["Ba", 0.3724, 0.5135, 0.8157], ["O", 0.2908, 0.7703, 0.39], ["O", 0.4036, 0.0606, 0.8186], ["Ba", 0.4841, 0.9976, 0.9386], ["O", 0.4865, 0.2553, 0.9547], ["O", 0.6511, 0.3743, 0.8834], ["Ba", 0.2708, 0.5779, 0.5114], ["O", 0.4223, 0.0577, 0.6371], ["Ba", 0.761, 0.0185, 0.4053], ["Ba", 0.3251, 0.5532, 0.4208], ["Ba", 0.6527, 0.7165, 0.7536], ["O", 0.8369, 0.8548, 0.7221], ["O", 0.6294, 0.1818, 0.7145], ["O", 0.9957, 0.5528, 0.6567], ["O", 0.2888, 0.6811, 0.6293], ["O", 0.2789, 0.5018, 0.9566], ["Ba", 0.4507, 0.5665, 0.5958], ["O", 0.7619, 0.8278, 0.6369], ["Ba", 0.4259, 0.2436, 0.5233], ["O", 0.3691, 0.8644, 0.9839]]}, "structure_after_r2scan": {"lattice_angstrom": [[10.9, 0.0, 0.0], [0.0, 10.9, 0.0], [0.0, 0.0, 39.241]], "sites_fractional": [["Ga", 0.9903, 0.9906, 0.3488], ["Ga", 0.2721, 0.2639, 0.3517], ["Ga", 0.0039, 0.5014, 0.342], ["Ga", 0.2207, 0.7137, 0.3516], ["Ga", 0.5028, 0.0045, 0.3424], ["Ga", 0.7797, 0.2825, 0.3509], ["Ga", 0.4834, 0.49, 0.3476], ["Ga", 0.774, 0.7559, 0.3477], ["P", 0.1322, 0.3663, 0.3131], ["P", 0.3735, 0.1292, 0.3125], ["P", 0.1297, 0.8731, 0.3158], ["P", 0.3673, 0.6231, 0.3134], ["P", 0.6303, 0.3794, 0.315], ["P", 0.8753, 0.1304, 0.315], ["P", 0.6274, 0.8682, 0.3134], ["P", 0.8759, 0.6265, 0.3098], ["Ga", 0.0009, 0.2486, 0.2784], ["Ga", 0.249, 0.997, 0.2785], ["Ga", 0.0039, 0.7553, 0.278], ["Ga", 0.2493, 0.4975, 0.2778], ["Ga", 0.5054, 0.2538, 0.2784], ["Ga", 0.7512, 0.0029, 0.2787], ["Ga", 0.4955, 0.7466, 0.2783], ["Ga", 0.7487, 0.5, 0.2774], ["P", 0.125, 0.125, 0.243], ["P", 0.375, 0.375, 0.243], ["P", 0.125, 0.625, 0.243], ["P", 0.375, 0.875, 0.243], ["P", 0.625, 0.125, 0.243], ["P", 0.875, 0.375, 0.243], ["P", 0.625, 0.625, 0.243], ["P", 0.875, 0.875, 0.243], ["Ga", 0.0, 0.0, 0.2083], ["Ga", 0.25, 0.25, 0.2083], ["Ga", 0.0, 0.5, 0.2083], ["Ga", 0.25, 0.75, 0.2083], ["Ga", 0.5, 0.0, 0.2083], ["Ga", 0.75, 0.25, 0.2083], ["Ga", 0.5, 0.5, 0.2083], ["Ga", 0.75, 0.75, 0.2083], ["P", 0.125, 0.375, 0.1736], ["P", 0.375, 0.125, 0.1736], ["P", 0.125, 0.875, 0.1736], ["P", 0.375, 0.625, 0.1736], ["P", 0.625, 0.375, 0.1736], ["P", 0.875, 0.125, 0.1736], ["P", 0.625, 0.875, 0.1736], ["P", 0.875, 0.625, 0.1736], ["Ga", 0.0, 0.25, 0.1389], ["Ga", 0.25, 0.0, 0.1389], ["Ga", 0.0, 0.75, 0.1389], ["Ga", 0.25, 0.5, 0.1389], ["Ga", 0.5, 0.25, 0.1389], ["Ga", 0.75, 0.0, 0.1389], ["Ga", 0.5, 0.75, 0.1389], ["Ga", 0.75, 0.5, 0.1389], ["P", 0.125, 0.125, 0.1042], ["P", 0.375, 0.375, 0.1042], ["P", 0.125, 0.625, 0.1042], ["P", 0.375, 0.875, 0.1042], ["P", 0.625, 0.125, 0.1042], ["P", 0.875, 0.375, 0.1042], ["P", 0.625, 0.625, 0.1042], ["P", 0.875, 0.875, 0.1042], ["Ga", 0.0015, 0.0017, 0.071], ["Ga", 0.2528, 0.253, 0.0674], ["Ga", 0.9996, 0.4989, 0.0687], ["Ga", 0.2508, 0.7509, 0.0693], ["Ga", 0.5024, 0.9966, 0.0687], ["Ga", 0.7487, 0.2514, 0.0694], ["Ga", 0.4963, 0.4968, 0.0678], ["Ga", 0.7477, 0.7492, 0.0699], ["P", 0.1228, 0.3776, 0.0305], ["P", 0.3852, 0.1256, 0.0322], ["P", 0.1252, 0.8834, 0.036], ["P", 0.3661, 0.6214, 0.0332], ["P", 0.6249, 0.3712, 0.0324], ["P", 0.878, 0.1226, 0.0367], ["P", 0.6228, 0.8639, 0.0332], ["P", 0.8708, 0.6268, 0.0352], ["Ga", 0.9756, 0.2546, 0.9985], ["Ga", 0.2678, 0.9819, 0.0005], ["Ga", 0.9896, 0.7647, 0.0042], ["Ga", 0.205, 0.5493, 0.996], ["Ga", 0.5479, 0.2109, 0.9962], ["Ga", 0.7654, 0.9864, 0.0039], ["Ga", 0.4815, 0.7495, 0.9975], ["Ga", 0.7637, 0.491, 0.9995], ["O", 0.198, 0.9189, 0.8805], ["Ba", 0.5183, 0.0613, 0.7625], ["Ba", 0.9744, 0.7341, 0.4159], ["Ba", 0.9471, 0.6566, 0.7511], ["Ba", 0.9338, 0.3573, 0.6698], ["Ba", 0.1739, 0.0761, 0.8369], ["O", 0.0667, 0.9887, 0.6292], ["O", 0.1034, 0.5999, 0.3695], ["O", 0.4806, 0.6994, 0.8019], ["O", 0.1805, 0.5493, 0.76], ["Ba", 0.7712, 0.1468, 0.5033], ["O", 0.8515, 0.5885, 0.4605], ["O", 0.4503, 0.8825, 0.7229], ["O", 0.8121, 0.6974, 0.803], ["O", 0.2405, 0.0384, 0.9571], ["O", 0.6683, 0.1477, 0.6274], ["Ba", 0.4123, 0.8445, 0.85], ["O", 0.5633, 0.3912, 0.802], ["Ba", 0.9467, 0.4536, 0.505], ["O", 0.0087, 0.1987, 0.9549], ["Ba", 0.034, 0.978, 0.9322], ["O", 0.0882, 0.9157, 0.8003], ["O", 0.895, 0.4033, 0.3668], ["Ba", 0.0677, 0.7512, 0.8495], ["Ba", 0.174, 0.8722, 0.5782], ["Ba", 0.8485, 0.0195, 0.5989], ["O", 0.9887, 0.2503, 0.4758], ["Ba", 0.1176, 0.0771, 0.503], ["Ba", 0.2225, 0.9709, 0.4193], ["O", 0.9504, 0.2552, 0.7394], ["O", 0.7167, 0.0762, 0.8006], ["Ba", 0.1743, 0.1905, 0.6152], ["O", 0.6056, 0.4724, 0.6258], ["O", 0.7533, 0.5539, 0.722], ["Ba", 0.7275, 0.4855, 0.4115], ["O", 0.8774, 0.8761, 0.9805], ["Ba", 0.4933, 0.0158, 0.5891], ["O", 0.0543, 0.6775, 0.5447], ["Ba", 0.5052, 0.4824, 0.9318], ["O", 0.468, 0.4007, 0.4642], ["Ba", 0.2673, 0.7211, 0.9289], ["O", 0.3447, 0.0866, 0.469], ["O", 0.1001, 0.6731, 0.9781], ["Ba", 0.4845, 0.9292, 0.4976], ["Ba", 0.2934, 0.9081, 0.6703], ["O", 0.2839, 0.643, 0.8635], ["Ba", 0.1947, 0.5914, 0.684], ["O", 0.7424, 0.3985, 0.5236], ["Ba", 0.2606, 0.8034, 0.763], ["Ba", 0.7458, 0.7481, 0.934], ["O", 0.9242, 0.0029, 0.5378], ["Ba", 0.7272, 0.3315, 0.5861], ["O", 0.8846, 0.8696, 0.3624], ["O", 0.3106, 0.4838, 0.5558], ["O", 0.6962, 0.962, 0.4668], ["O", 0.3897, 0.793, 0.5515], ["Ba", 0.0189, 0.2609, 0.412], ["Ba", 0.4612, 0.2154, 0.4224], ["O", 0.7131, 0.5238, 0.9562], ["O", 0.8715, 0.3743, 0.9859], ["Ba", 0.7626, 0.8897, 0.842], ["Ba", 0.721, 0.3446, 0.7504], ["O", 0.9607, 0.3379, 0.6059], ["Ba", 0.5981, 0.5452, 0.4938], ["O", 0.1316, 0.8018, 0.7126], ["O", 0.5966, 0.8863, 0.8879], ["O", 0.5153, 0.7146, 0.9525], ["Ba", 0.5275, 0.7827, 0.4106], ["Ba", 0.66, 0.556, 0.8355], ["O", 0.2625, 0.0941, 0.5594], ["Ba", 0.7719, 0.2936, 0.9334], ["O", 0.1609, 0.356, 0.6794], ["Ba", 0.5076, 0.2795, 0.6595], ["O", 0.5765, 0.1318, 0.5411], ["O", 0.7434, 0.7085, 0.3912], ["O", 0.5232, 0.562, 0.3883], ["O", 0.0744, 0.8598, 0.4664], ["Ba", 0.242, 0.268, 0.9595], ["Ba", 0.1611, 0.3179, 0.7404], ["Ba", 0.0898, 0.5377, 0.5954], ["O", 0.0113, 0.042, 0.3931], ["O", 0.515, 0.0087, 0.3872], ["Ba", 0.9029, 0.8027, 0.5047], ["O", 0.7294, 0.2385, 0.3937], ["Ba", 0.5784, 0.2141, 0.8407], ["O", 0.3837, 0.375, 0.3679], ["Ba", 0.9589, 0.8402, 0.6703], ["Ba", 0.9047, 0.0299, 0.7616], ["O", 0.2344, 0.2025, 0.3933], ["Ba", 0.7354, 0.6239, 0.6578], ["Ba", 0.6412, 0.9889, 0.6792], ["O", 0.9083, 0.832, 0.8899], ["O", 0.4393, 0.7019, 0.4661], ["O", 0.6649, 0.0934, 0.9776], ["Ba", 0.3453, 0.5202, 0.8101], ["O", 0.2861, 0.7636, 0.3918], ["O", 0.3844, 0.0695, 0.8179], ["Ba", 0.4857, 0.9927, 0.9384], ["O", 0.4887, 0.254, 0.954], ["O", 0.649, 0.3849, 0.8825], ["Ba", 0.2655, 0.6558, 0.5122], ["O", 0.3775, 0.0944, 0.6411], ["Ba", 0.763, 0.0113, 0.4075], ["Ba", 0.3317, 0.5335, 0.4222], ["Ba", 0.6325, 0.7315, 0.7508], ["O", 0.7987, 0.8822, 0.7216], ["O", 0.5941, 0.2012, 0.7152], ["O", 0.9775, 0.5927, 0.6592], ["O", 0.2617, 0.7114, 0.6296], ["O", 0.2779, 0.5013, 0.9561], ["Ba", 0.4365, 0.6167, 0.5946], ["O", 0.742, 0.8472, 0.635], ["Ba", 0.3935, 0.2635, 0.5226], ["O", 0.3681, 0.8629, 0.9838]]}, "definitions": "The barrier for holes is the channel's valence edge less the insulator's, and that for electrons is the insulator's conduction edge less the channel's. By our own rule, the glass's valence edge passes over one filled level for every 20 anions, which in oxides usually puts it 0.2 to 0.7 eV under the highest, and with nitrogen can put it further. Its conduction edge passes over up to as many empty levels that are spread over fewer than ten atoms.", "run_times": ["r²SCAN and HSE06 on the channel's crystal in our DFT code (8 atoms): 15 s on 16 vCPUs (AMD EPYC).", "melt, quench and vibrations of the glass with PET-MAD, 6 runs (88 atoms): 935 to 1,506 s each on 4 vCPUs (AMD EPYC).", "r²SCAN relaxation of the glass in our DFT code, 6 runs (88 atoms): 201 to 2,735 s each on 16 vCPUs (AMD EPYC, Intel Xeon).", "levels of the glass in our DFT code, once with HSE06 and twice with dielectric-dependent PBE0, 6 runs (88 atoms): 299 to 526 s each on 16 vCPUs (AMD EPYC, Intel Xeon).", "melt and quench of the insulator on the channel with PET-MAD, 10 runs (202 atoms): 414 to 1,475 s each on 16 vCPUs (AMD EPYC, Intel Xeon).", "r²SCAN relaxation of the stack in our DFT code, 10 runs (202 atoms): 231 to 744 s each on 16 vCPUs (AMD EPYC, Intel Xeon)."]}